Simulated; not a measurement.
{"formula": "SrCuScTe2Se", "space_group": "Cmcm", "property": "Bader charges", "method": {"name": "r²SCAN+rVV10, with Bader's analysis of the density", "program": "our DFT code", "known_error": "In our tests on over 100 crystals, our DFT code's and VASP's mean charges of an element differed by 0.01 e in the median, and by about 0.3 e at most, in perchlorates, where our DFT code's match a calculation with all the electrons."}, "notes": ["A Bader charge is not an oxidation state: in a salt it's usually smaller, and in an alloy it also counts how the atoms share the space.", "Our own script averages the atoms' charges, and gives any maximum of the density on a bond between two like atoms of a non-metal or metalloid to those atoms.", "The values leave out spin–orbit coupling.", "The remaining notes are on the crystal's structure and ground state.", "r²SCAN+rVV10 puts Cu's and Ag's filled d levels too high, so such a compound's gap is typically 0.6 to 1.1 eV too narrow, and can close.", "With spin–orbit coupling a gap in r²SCAN+rVV10 is usually too narrow, so it needn't be nearer the real one than the gap without."], "values": {"mean_charges_e": {"Sr": 1.49, "Cu": 0.25, "Sc": 1.73, "Te": -1.13, "Se": -1.19}, "mean_basin_volumes_Å3": {"Sr": 19.5, "Cu": 14.7, "Sc": 11.5, "Te": 39.0, "Se": 29.6}}, "structure": {"cell": {"a": 4.16, "b": 14.126, "c": 10.426}, "sites": [["Sr", "4c", 0, 0.2655, 0.25], ["Cu", "4c", 0, 0.5246, 0.25], ["Sc", "4a", 0, 0, 0], ["Te", "8f", 0, 0.3602, 0.5564], ["Se", "4c", 0, 0.9318, 0.25]], "relaxed_in": "r²SCAN+rVV10", "starting_structure": "a calculated one from the Open Quantum Materials Database"}, "ground_state": {"method": "r²SCAN+rVV10", "program": "our DFT code", "energy_above_hull_meV_per_atom": 16, "magnetic_order": "none"}, "run_times": {"this_property": ["Our DFT code, r²SCAN+rVV10 single point with Bader charges (12 atoms, 144 k-points): 34 s on 4 vCPUs (AMD EPYC)."]}}